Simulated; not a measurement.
{"reaction": "SnEt4 + NH3 → SnEt3(NH2) + C2H6", "what": "Exchange of Et in tetraethyltin with NH3, in the gas", "ligands": {"Et": "ethyl", "NH2": "amido"}, "about": "Each species is calculated as one uncharged molecule in vacuum, in its lowest form found, whatever its form in a real solid, liquid or vapour. Molecules are chosen to fill series, and some have never been made.", "series": ["Exchange of Et in MEt4 with NH3, in the gas", "Exchange of X in SnX4 with NH3, in the gas", "Exchange of Et in SnEt4 with a co-reactant, in the gas"], "method": {"program": "The DFT code, in Gaussian basis sets, with all electrons and scalar relativity (X2C).", "structures": "Shapes, conformers and spins were searched with the learned potential OrbMol-v2. The lowest few of each spin were then relaxed in PBE0-D3(BJ), which also gave the harmonic vibrations. That used x2c-TZVPPall on C and H, and the energies' basis on other atoms.", "energies": "Single points on those structures, each with a search for lower electronic states, in x2c-TZVPPall (quadruple zeta from K on) with added diffuse functions, and with no counterpoise correction. Open shells are unrestricted, and so is a singlet where that lowers it. Each species has the spin that is lowest in ωB97M-V, which is the main method. ωB97M(2) is a double hybrid.", "CCSD(T)": "On restricted Hartree–Fock orbitals, in x2c-TZVPPall, plus MP2's change on going to x2c-QZVPPall with added diffuse functions. Hf to Hg instead have cc-pwCVTZ-PP and cc-pwCVQZ-PP, with core potentials. The valence is correlated, with any shells just under it, and the rest is frozen. It isn't extrapolated to a complete basis.", "thermal_terms": "An ideal gas at 1 bar, of rigid rotors with PBE0-D3(BJ)'s unscaled harmonic vibrations. The entropy of modes under about 100 cm⁻¹ is damped by Grimme's formula. Only one conformer counts, so entropies and free energies of floppy molecules are rough. All the methods share these terms, and the spin–orbit shift.", "charges_and_bond_orders": "Intrinsic charges and spin populations come from the DFT code's own form of intrinsic atomic orbitals, and bond orders are Wiberg–Mayer indices in similar orbitals.", "spin_orbit_coupling": "Its shift is that of self-consistent two-component PBE0, in a triple-zeta basis with spin–orbit core potentials on heavy atoms. A light degenerate radical has its first-order lowering instead, and a free F, Cl or Br atom has its hydride's shift plus that lowering (an atom's from the DFT code's built-in PBE atom)."}, "check_against_measurements": "This reaction counts as unchecked, as the check had too few cases like it. On 30 measured exchange enthalpies (nearly all the mean, per ligand, of replacing all of a centre's halides, methyls or hydrides with HF or water), ωB97M-V is off by a mean of 5 kJ/mol (11%), and passes the marks that were set beforehand.", "check_of_the_search": "Of 139 random reactions that were searched again, with 2.5 times the effort and other random starts, 0 of 263 species and 2 of 32 saddles came out over 4 kJ/mol lower. The largest fall in a barrier was 41 kJ/mol (13%). The reaction enthalpies moved by a mean of 0.1 kJ/mol (0.04%). That leaves out 1 whose repeat hadn't ended.", "products_less_reactants": {"enthalpy_at_298_K_kJ_per_mol": {"ωB97M-V": -23.3, "PBE0-D3(BJ)": -21.3, "r²SCAN-D4": -27.6, "ωB97M(2)": -24.5, "CCSD(T)": -22.6}, "agreement": "The 5 values agree on its sign. They span 6 kJ/mol, or 27% of ωB97M-V's.", "its_parts_kJ_per_mol": {"ωB97M-V electronic energy": -22.7, "spin–orbit shift": 0.1, "PBE0-D3(BJ) zero-point energy": 1.3, "heating to 298 K": -2.0}, "PBE0-D3(BJ)_entropy_at_298_K_J_per_mol_K": 21, "ωB97M-V_Gibbs_energy_at_1_bar_kJ_per_mol": {"298 K": -30, "500 K": -35, "700 K": -40}, "D3(BJ)_dispersion's_part_of_PBE0's_value_kJ_per_mol": 6.4}, "barrier": {"path": "One step, in the reactant's spin, in which one molecule of the co-reactant binds to the centre, and passes a hydrogen to the leaving ligand's donor atom. No other mechanism was searched, and one may be faster. Any complex of the two reactants isn't calculated here. Where a Lewis acid meets a base such as NH3 or H2O, the barrier from their complex can be higher by 100 kJ/mol or more.", "search": "It's the lowest found in 40 tries with the learned potential OrbMol-v2, refined in PBE0-D3(BJ). Only the potential's own saddle, which lies close by, was followed downhill to both sides.", "check_against_measurements": "This kind of step is unchecked, as the check had no such case. A check on 9 measured activation energies (of β-hydride elimination from alkyls of B, Al and Ga, and of the decay of SiH4, Si2H6 and GeH4) missed its marks, as only 5 gave a saddle in PBE0. With ωB97M-V added for such saddles, 9 of the same cases give one, and ωB97M-V is off by a mean of 10 kJ/mol (6.3%), and most on Si2H6, whose saddle lies under its products. Its changes between like molecules are 83% off, and too few are clear for a verdict.", "from_the_separate_reactants_to_the_saddle_without_tunnelling": {"enthalpy_at_298_K_kJ_per_mol": {"ωB97M-V": 170.8, "PBE0-D3(BJ)": 158.4, "r²SCAN-D4": 150.0, "ωB97M(2)": 175.2, "CCSD(T)": 175.2}, "agreement": "The 5 values agree on its sign. They span 25 kJ/mol, or 15% of ωB97M-V's.", "its_parts_kJ_per_mol": {"ωB97M-V electronic energy": 181.4, "spin–orbit shift": 0.1, "PBE0-D3(BJ) zero-point energy": -6.6, "heating to 298 K": -4.2}, "PBE0-D3(BJ)_entropy_at_298_K_J_per_mol_K": -145, "ωB97M-V_Gibbs_energy_at_1_bar_kJ_per_mol": {"298 K": 214, "500 K": 243, "700 K": 271}, "D3(BJ)_dispersion's_part_of_PBE0's_value_kJ_per_mol": -13.5}, "saddle_in_PBE0-D3(BJ)": {"imaginary_wavenumber_cm⁻¹": 1077, "breaking": [{"bond": "N–H", "length_Å": 1.17, "order": 0.56}, {"bond": "Sn–C", "length_Å": 2.715, "order": 0.26}], "forming": [{"bond": "C–H", "length_Å": 1.577, "order": 0.29}, {"bond": "Sn–N", "length_Å": 2.222, "order": 0.5}], "moving_hydrogen's_intrinsic_charge_e": 0.28, "centre's_intrinsic_charge_e": 1.22, "atoms_Å": "Sn 0.000 0.000 0.000; C -0.306 2.990 -0.631; C -0.749 1.979 0.416; H 0.780 3.104 -0.646; H -0.729 3.980 -0.440; H -0.619 2.695 -1.636; H -1.839 1.903 0.442; H -0.416 2.265 1.414; C -2.417 -0.468 -1.892; C -0.896 -0.488 -1.934; H -2.811 -1.170 -1.151; H -2.799 0.521 -1.627; H -2.865 -0.736 -2.853; H -0.529 -1.474 -2.232; H -0.520 0.219 -2.679; C 0.638 -2.821 1.002; C -0.403 -1.732 1.217; H 1.636 -2.474 1.278; H 0.675 -3.146 -0.042; H 0.424 -3.708 1.604; H -0.426 -1.415 2.260; H -1.402 -2.090 0.954; C 2.594 1.922 1.915; C 1.915 0.558 1.842; H 1.934 2.719 1.557; H 2.908 2.209 2.925; H 3.491 1.960 1.288; H 2.578 -0.216 2.252; H 1.039 0.553 2.503; N 2.072 -0.038 -0.803; H 2.208 0.197 0.336; H 2.433 -0.926 -1.132; H 2.345 0.692 -1.451"}}, "rates": {"method": "Transition-state theory for this one path, with no tunnelling or recrossing, for a free precursor molecule in 100 Pa of the co-reactant. It's capped where the step or its reverse would outrun the collisions of hard spheres 5 Å across. Where the two bind by over about 90 kJ/mol, most of the precursor can be held as their complex, and reacts more slowly than this. It's the forward rate alone, in the high-pressure limit, so a small molecule at a reactor's pressure can be far slower, and a surface far faster. The rates aren't checked against measurements, and an error of 10 kJ/mol changes one 8-fold at 300 °C. The methods share their entropies, whose error can be tenfold too, and isn't in the spread.", "200 °C": {"log10_of_the_rate_per_s": {"ωB97M-V": -16.4, "PBE0-D3(BJ)": -15.0, "r²SCAN-D4": -14.1, "ωB97M(2)": -16.9, "CCSD(T)": -16.9}, "spread_across_methods_in_powers_of_ten": 2.8, "in_ωB97M-V": {"set_by": "the saddle", "ΔH_kJ_per_mol": 172, "log10_of_the_prefactor_of_exp(−ΔH/RT)_per_s": 2.6}}, "300 °C": {"log10_of_the_rate_per_s": {"ωB97M-V": -13.0, "PBE0-D3(BJ)": -11.9, "r²SCAN-D4": -11.1, "ωB97M(2)": -13.4, "CCSD(T)": -13.4}, "spread_across_methods_in_powers_of_ten": 2.3, "in_ωB97M-V": {"set_by": "the saddle", "ΔH_kJ_per_mol": 173, "log10_of_the_prefactor_of_exp(−ΔH/RT)_per_s": 2.7}}, "400 °C": {"log10_of_the_rate_per_s": {"ωB97M-V": -10.6, "PBE0-D3(BJ)": -9.6, "r²SCAN-D4": -9.0, "ωB97M(2)": -10.9, "CCSD(T)": -10.9}, "spread_across_methods_in_powers_of_ten": 2.0, "in_ωB97M-V": {"set_by": "the saddle", "ΔH_kJ_per_mol": 174, "log10_of_the_prefactor_of_exp(−ΔH/RT)_per_s": 2.9}}}, "species": [{"species": "SnEt4", "name": "tetraethyltin", "formula": "C8H20Sn", "spin": "singlet", "starts_relaxed": {"by the learned potential": 40, "by DFT, until clearly higher": 3}, "in_PBE0-D3(BJ)": {"bonds_to_the_centre": [{"ligand": "Et", "count": 4, "distances_Å": {"Sn–C": 2.161}, "bond_order": 0.86, "relaxed_force_constant_N_per_m": 202, "ligand's_intrinsic_charge_e": -0.28}], "angles_degrees": {"C–Sn–C": [108, 109, 110, 112]}, "centre's_charge_e": {"intrinsic": 1.11, "Bader": 1.55}, "dipole_moment_D": 0.03, "highest_filled_level_eV": -7.01, "orbital_gap_eV": 6.74, "zero_point_energy_kJ_per_mol": 681.1, "entropy_at_298_K_J_per_mol_K": 516, "strongest_harmonic_infrared_bands_[cm⁻¹,km/mol]": [[669, 87], [1038, 55], [3029, 195], [3092, 158], [3114, 140]], "atoms_Å": "Sn 0.000 0.000 0.000; C -1.065 2.888 -0.118; C -1.427 1.544 0.500; H -0.091 3.241 0.231; H -1.796 3.664 0.127; H -1.010 2.829 -1.208; H -2.412 1.213 0.160; H -1.484 1.618 1.588; C -1.350 -0.264 -2.760; C 0.045 -0.176 -2.154; H -1.900 -1.130 -2.383; H -1.946 0.620 -2.525; H -1.319 -0.353 -3.850; H 0.637 -1.059 -2.410; H 0.587 0.685 -2.551; C 0.560 -2.944 0.727; C -0.543 -1.904 0.870; H 1.483 -2.620 1.215; H 0.803 -3.134 -0.321; H 0.280 -3.903 1.171; H -0.784 -1.736 1.922; H -1.464 -2.246 0.392; C 1.925 0.664 2.313; C 1.931 0.560 0.794; H 1.644 -0.283 2.781; H 2.906 0.941 2.710; H 1.213 1.416 2.662; H 2.223 1.509 0.339; H 2.660 -0.182 0.458"}}, {"species": "NH3", "name": "ammonia", "formula": "H3N", "smiles": "N", "spin": "singlet"}, {"species": "SnEt3(NH2)", "name": "amidotriethyltin", "formula": "C6H17NSn", "spin": "singlet", "starts_relaxed": {"by the learned potential": 32, "by DFT, until clearly higher": 3}, "in_PBE0-D3(BJ)": {"bonds_to_the_centre": [{"ligand": "Et", "count": 1, "distances_Å": {"Sn–C": 2.164}, "bond_order": 0.82, "relaxed_force_constant_N_per_m": 196, "ligand's_intrinsic_charge_e": -0.29}, {"ligand": "Et", "count": 2, "distances_Å": {"Sn–C": 2.153}, "bond_order": 0.85, "relaxed_force_constant_N_per_m": 206, "ligand's_intrinsic_charge_e": -0.27}, {"ligand": "NH2", "count": 1, "distances_Å": {"Sn–N": 2.049}, "bond_order": 0.83, "relaxed_force_constant_N_per_m": 243, "ligand's_intrinsic_charge_e": -0.4}], "angles_degrees": {"C–Sn–C": [110, 112, 113], "C–Sn–N": [105, 112]}, "centre's_charge_e": {"intrinsic": 1.23, "Bader": 1.7}, "dipole_moment_D": 1.21, "highest_filled_level_eV": -6.54, "orbital_gap_eV": 6.17, "zero_point_energy_kJ_per_mol": 576.9, "entropy_at_298_K_J_per_mol_K": 502, "strongest_harmonic_infrared_bands_[cm⁻¹,km/mol]": [[521, 202], [1042, 39], [3031, 138], [3095, 109], [3117, 92]], "atoms_Å": "Sn 0.000 0.000 0.000; C -0.978 -1.118 2.703; C -0.858 0.213 1.976; H -1.424 -1.004 3.696; H -1.603 -1.824 2.149; H -0.003 -1.591 2.841; H -1.836 0.688 1.865; H -0.234 0.912 2.539; C 1.085 1.732 -2.293; C 0.307 1.886 -0.993; H 1.206 2.690 -2.808; H 0.580 1.050 -2.980; H 2.086 1.331 -2.117; H -0.677 2.324 -1.177; H 0.821 2.556 -0.300; C 2.865 -0.495 1.019; C 1.821 -1.144 0.120; H 2.499 -0.374 2.041; H 3.782 -1.088 1.073; H 3.146 0.498 0.659; H 1.565 -2.143 0.480; H 2.199 -1.267 -0.897; N -1.219 -1.060 -1.261; H -1.289 -2.043 -1.032; H -2.165 -0.704 -1.317"}}, {"species": "C2H6", "name": "ethane", "formula": "C2H6", "smiles": "CC", "spin": "singlet"}], "run_times": ["search over shapes, conformers and spins, with the learned potential OrbMol-v2, 4 runs (4 to 29 atoms): 11 to 296 s each on 4 vCPUs (AMD EPYC, Intel Xeon).", "PBE0-D3(BJ) relaxations and vibrations, in the DFT code (29 atoms): 379 s on 16 vCPUs (AMD EPYC).", "single points in four functionals, with PBE0's charges and bond orders, in the DFT code, 2 runs (29 to 33 atoms): 142 to 163 s each on 16 vCPUs (AMD EPYC).", "PBE0-D3(BJ) relaxations and vibrations, in the DFT code, 2 runs (4 to 8 atoms): 7 to 12 s each on 4 vCPUs (AMD EPYC).", "single points in four functionals, with PBE0's charges and bond orders, in the DFT code, 2 runs (4 to 8 atoms): 15 to 19 s each on 4 vCPUs (AMD EPYC).", "PBE0-D3(BJ) relaxations and vibrations, in the DFT code (25 atoms): 589 s on 8 vCPUs (AMD EPYC).", "single points in four functionals, with PBE0's charges and bond orders, in the DFT code (25 atoms): 175 s on 8 vCPUs (AMD EPYC).", "PBE0 single points without and with spin–orbit coupling, in the DFT code, 3 runs (25 to 33 atoms): 21 to 25 s each on 8 vCPUs (AMD EPYC).", "CCSD(T) in a triple-zeta basis, and MP2 in a quadruple-zeta one, in the DFT code (29 atoms): 36 s on one H100.", "PBE0 single points without and with spin–orbit coupling, in the DFT code, 2 runs (4 to 8 atoms): 3 to 5 s each on 4 vCPUs (AMD EPYC).", "CCSD(T) in a triple-zeta basis, and MP2 in a quadruple-zeta one, in the DFT code, 2 runs (4 to 8 atoms): 3 to 8 s each on 4 vCPUs (AMD EPYC).", "CCSD(T) in a triple-zeta basis, and MP2 in a quadruple-zeta one, in the DFT code (25 atoms): 460 s on 32 vCPUs (AMD EPYC).", "search for the saddle point, with the learned potential OrbMol-v2 (33 atoms): 1,764 s on 4 vCPUs (AMD EPYC).", "PBE0-D3(BJ) saddle search and vibrations, in the DFT code (33 atoms): 202 s on 16 vCPUs (AMD EPYC).", "CCSD(T) in a triple-zeta basis, and MP2 in a quadruple-zeta one, in the DFT code (33 atoms): 53 s on one H200."]}